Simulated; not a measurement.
{"film": "Ni", "face": "Ni(111)", "precursor": "Ni(EtCp)2", "co_reactants": ["chd"], "abbreviations": {"EtCpH": "1-ethylcyclopentadiene, C7H10", "EtCp": "ethylcyclopentadienyl, C7H9", "chd": "1,3-cyclohexadiene, C6H8", "C6H6": "benzene, C6H6"}, "about": "A calculated cycle of thermal atomic layer deposition (ALD), in growth on one face of the film itself, so it says nothing of nucleation on another material. Its values are calculated, and use a measurement only where they say so. The precursor and the process may never have been tried, and volatility wasn't calculated. * marks an adsorbed species, (g) a gas and (s) a solid. Formulas show which atoms are joined, and no multiple bonds.", "caveat": "In rev-vdW-DF2's tests of this slab with Cl, CO and an adatom, a finer k-mesh than the energies' moved an energy of adsorption by up to 0.01 eV (0.8%), a wider cell (where the site was the same) by 0.007 eV (0.4%), and more held layers by 0.01 eV (0.6%), where the percentages are of those energies' mean size. r²SCAN+rVV10 makes the clean slab a stronger magnet than rev-vdW-DF2 does (0.81 μB an atom against 0.65), and can stand apart on it: counted from CH₄ and H₂, it puts a C atom 0.48 eV higher, against at most 0.13 on the pure metals without spin.", "series": ["Thermal ALD on Ni(111) with chd, in which the metal's precursor changes", "Thermal ALD on Ni(111) from Ni(EtCp)2, in which the co-reactant changes", "Thermal ALD from Ni(EtCp)2 and chd, in which the film or its face changes"], "conditions": "Ni(EtCp)2 at 10 Pa for 2 s, then chd at 100 Pa for 10 s, each followed by 5 s in vacuum.", "method": {"slab": "The slab was cut from the crystal at rev-vdW-DF2's lattice (a = 3.497 Å), and is 6.1 Å thick, with its lowest 50% of atoms held. It's a magnet in rev-vdW-DF2, with up to 0.7 μB on an atom, and the learned potentials that proposed its structures take no spin.", "dft": "Plane-wave PAW DFT in our DFT code. Each adsorbed fragment and each step was calculated alone on a slab about 11 to 14 Å wide. Learned potentials proposed poses and paths, and rev-vdW-DF2 gave the structures and the adsorbates' harmonic vibrations. r²SCAN+rVV10, optB88-vdW and RPBE are single points on those. optB88-vdW is close kin to rev-vdW-DF2, so their agreement shows little. RPBE has no dispersion, and can leave a molecule unbound on those structures, which acts as a false barrier to its landing, so its kinetics means little for bulky precursors.", "network": "The steps were listed by rule: the loss of each ligand, the scissions of small fragments, chosen transfers of H and of ligands, and the ways to volatile products. A step outside that list may be faster. A metal complex or silane that any of our cycles doses is taken only in the pose in which it lands, even where a step makes it on the face. Some have a form that is lower by 0.2 to about 2 eV, so such a step can be far too slow. A larger ligand breaks down only by the one or two routes that a rough search with the learned potential PET-MAD found easiest, and takes H in one order. That choice matters: for one Ru precursor, adding other cycles' carbon fragments cut the growth 7 to 600 times, and the precursor's own deposition thousands of times.", "rates": "Harmonic transition-state theory, on the adsorbates' own modes less a saddle's lowest, with those under 50 cm⁻¹ raised to that, and ideal gases with their full entropy. There's no tunnelling, and equivalent paths count once. Diffusion and a molecule's landing in its adsorbed state are assumed to have no barrier. An atom joins or leaves a solid, with no barrier, as a bare adatom. On a flat face a lone one usually lies well above the solid, so the last ligand may leave more easily at a real step or island. A metal atom can also do so with one of the face's O, as at a kink, and in a further run with one halogen. Either can give etching, which may or may not be real. Where DFT's layers of a compound film's own elements, or of Al or Zn, gather into islands, atoms also pass straight between those and the solids, which can speed etching as well as growth, though a step's values are a lone adatom's. Other atoms first have to leave theirs.", "simulation": "Our own mean-field rate equations, with 15 sites a nm² and nothing fitted to measurements, ran from the clean face for up to 100 cycles. Residues can go on building up for thousands, so even a growth that isn't marked as still changing may later fall, or stop. By-products never return, one with a metal, Si or B but no C or H leaves no faster than its vapour pressure in that functional allows (where it isn't also a reactant, and the calculated solids and 100 Pa of O2 can make it up; RPBE's is often many powers of ten above the others', and can give false etching), and the face keeps its structure. In a cycle, residues stay on top and block the face, and a solid that their chemical potentials favour is only noted. The precursor was also run by itself, on the steps that all its cycles on this face share, and once more with its metal's carbides, nitrides, oxides and phosphides free to grow and one atomic layer of the film within reach. Any carbon of its own can also become graphite, with no barrier, in a third such run, and in no other. In those three its own O, and its N except on a nitride, are crowded as its other fragments are. No other solid has a surface of its own, so the model can miss the growth of an oxide that ends a real window. The cycles ended sooner only where they repeated exactly, or were very slow to integrate. Any others are marked as still changing if their deposit varied by over 5% plus 0.005 atoms a nm² in the last 30, unless they swing. A swing's mean can depend on the time steps. Bare foreign adatoms that are under 1e-20 a site name no solid, unless the face also holds islands of them, or bare carbon chains.", "crowding": "A fragment's binding weakens as in DFT's layers of it, or of one with the same two or more atoms other than H, and steeply beyond the densest, which a small cell can make too sharp for a large ligand. Any other, and NH3, is raised by the layer's spreading pressure times its van der Waals footprint, and if it's volatile by at most its binding. Any attraction in DFT's layers is left out, unless single atoms gather into islands. A gas with a calculated vapour pressure counts as volatile above 1e-4 Pa, a sharp switch that can itself start or stop the growth. Only this cycle's own layers lend their curves, so another cycle on this face may crowd the same fragment differently. A molecule that may lie on top of the layer takes almost no room, so one that evaporates slowly can pile up past a layer. A metal complex's saddle is raised as its reactants are, and any other by the mean of its two sides. There are no hydrogen bonds between unlike species, so NH3 and H2O are hindered too much. In 5678 of our rev-vdW-DF2 calculations of a fragment or a saddle in a layer of another, made after this rule was chosen, the mean rise was 0.52 eV, and 0.80 eV by this rule, whose mean error was 0.50 eV (77% of the rises' mean size). 40% of those layers were of O, CO, Cl or F, and 75% on pure metals. A full layer can jam, since a step's products need their whole size in it, which can give a false lack of growth. Growth can be very sensitive to those sizes: making one residue 7% smaller cut one cycle's a hundredfold, and giving fragments that differ only in H their own sizes, in place of one, moved some onsets by over 200 K, in several functionals alike. The model also assumes that H crowds only H, that bare metal atoms crowd only each other, that a co-reactant's own O, N, halogen, Si, B, Al or Zn species crowd only each other (but for O beside a halide or oxide precursor), and that all the rest crowd each other. In DFT's layers those groups do crowd each other. The assumption stands in for a real layer's defects and for reactions on top of it, so the groups' amounts can add up to more than a real face holds. One further run has a single group. Where a layer was calculated in two cells, and its lone fragment binds more strongly in the wider one than in the narrower, that gain is left out, as is any smaller repulsion."}, "checks_against_measurements": ["This model missed our pass mark against published processes (70% of each outcome right, and temperatures within 50 K, better than guessing their median and 75% in order). So did an earlier version, whose cases guided its changes. It ran at its own doses, on flat faces, and is fitted to no case, but wasn't built blind to any. Growth counted, self-limited or not, at any temperature that the paper tried, unless one foreign solid stayed favoured. The figures are rev-vdW-DF2's. Its new cases are too few for a pass. Of 6 processes that grew the metal, it grew it in 3, but all of those are just old cases with one more dose. In 6 that grew an oxide or a nitride, it grew no metal, but nothing else either. For 7 precursors, its temperatures of decomposition were a mean 219 K from the published ones (42% of the absolute temperature; +162 K with its sign), or 120 K (23%; +40 K) if their carbon can become graphite, against 85 K for guessing their median. Many of the published ones are only upper bounds, and one is disputed. On the old cases, which are no test of the changes, it grew the metal in 19 of the 24 that did (RPBE in 4, and rev-vdW-DF2 in 2 if every adsorbate crowds every other), and wrongly in 3 of the 11 that didn't. It was off by 78 K (16%; +58 K) in 18 lowest reported temperatures of growth, against 47 K for guessing, and by 267 K (50%; +255 K) in 8 of decomposition, or 126 K (24%; +37 K) with graphite, against 86 K. Temperatures outside 50 to 650 °C count as those ends, and without graphite 9 of the 15 precursors didn't decompose below 650 °C. Most of the processes that grew the metal burn the ligands of Ru, Rh or Ir, and none confirms the model's growth from a chloride, or of a silicide or an aluminide.", "The model also missed our pass mark on published processes for Co, Cu, Ni, Pt, W and four nitrides, with no silicide or aluminide among them. They were listed beforehand, but the model was then changed after runs on closely related cycles, and a few weren't calculated. In rev-vdW-DF2 it grew the metal in 13 of 15 that did (7 if every adsorbate crowds every other, and 4 in RPBE), though two of those were only a Cu precursor's own decomposition. The count stayed at 13 until more of nitrogen's steps were added, which made it 14, but that came after these results had been seen, so the gain is no test. It grew the metal in just 2 of 12 more that had been set aside as poorer tests. It grew a conducting nitride in 2 of 10 that did, and only from 450 °C. Of 28 that gave an oxide, another nitride or nothing, it wrongly grew the conductor in 11 (4 with that crowding), and nothing in 14. With O₂ or O₃ as the only co-reactant, all 12 processes of Co, Cu, Ni and W really gave oxides, but it gave the metal in 7. It was off by a mean 122 K (23% of the absolute temperature; +89 K with its sign) in 11 lowest reported temperatures of growth, most of all on the nitrides, against 79 K for guessing their median. In 11 temperatures of decomposition, many only bounds and none on Cu or Ni, it was off by 264 K (51%; +264 K), or 135 K (26%; +84 K) with graphite, against 66 K. Those figures count as 650 °C the 2 that didn't grow below that, and the 7 that didn't decompose (1 with graphite).", "Against the tabulated enthalpies of 26 whole reactions of 12 precursors (halides, carbonyls and RuO₄), for each molecule of precursor, the mean absolute error was 1.57 eV (47% of the mean size) in rev-vdW-DF2, 1.59 (47%) in r²SCAN+rVV10, 1.94 (57%) in optB88-vdW and 1.76 (52%) in RPBE. Every one was too far uphill in every method, so the methods' spread doesn't show this error. VASP repeated three of them in all but RPBE, and was a further 0.05 to 0.36 eV uphill (2% to 13% of the error). In rev-vdW-DF2, 93 differences between them of over 0.3 eV (5.1 on average) were 15% off, and 95% had the right sign. So rev-vdW-DF2 missed our pass mark (0.5 eV and 15%). For 3 that burn two precursors' ligands, the mean absolute error was 5.53 eV (8.9% of the mean size) in rev-vdW-DF2, 4.46 (7.1%) in r²SCAN+rVV10, 5.67 (9.1%) in optB88-vdW and 4.88 (7.8%) in RPBE. So rev-vdW-DF2 missed our pass mark (the same).", "Against 15 barriers of small molecules on Ru, Rh, Ir and NiAl, derived from measurements (three are those of functionals that match molecular beams, one of them RPBE), the mean absolute error was 0.41 eV (46% of the mean size) in rev-vdW-DF2, 0.50 (55%) in r²SCAN+rVV10, 0.35 (39%) in optB88-vdW and 0.16 (18%) in RPBE. On average rev-vdW-DF2 put the 7 from the gas 0.56 eV (77%) too low, the 5 splittings on the surface 0.29 eV (31%) too low and the 3 recombinations 0.28 eV (22%) too high. In rev-vdW-DF2, 29 differences between them of over 0.2 eV (0.87 on average) were 58% off, and 86% had the right sign. So rev-vdW-DF2 missed our pass mark (0.2 eV and 25%, with differences under 50% off and 85% right in sign). RPBE met it. Trends between faces are barely tested. No measured case had a halogen, a precursor or a large ligand, or was on Mo or a silicide.", "Against 9 binding energies of H, O and small molecules on Ru, Rh and Ir, derived from measurements, the mean absolute error was 0.33 eV (29% of the mean size) in rev-vdW-DF2, 0.49 (43%) in r²SCAN+rVV10, 0.33 (29%) in optB88-vdW and 0.29 (25%) in RPBE. In rev-vdW-DF2, all of them were too strong. RPBE's error is mostly that of NH₃ and two alkanes, which it binds too weakly or not at all. In rev-vdW-DF2, 7 differences between them of over 0.2 eV (0.61 on average) were 25% off, and 100% had the right sign. So rev-vdW-DF2 missed our pass mark (0.2 eV and 25%, with differences under 50% off and 85% right in sign). Trends between faces are barely tested. No measured case had a halogen, a precursor or a large ligand, or was on Mo or a compound."], "this_network": {"fragments": 69, "steps": {"with a saddle": 83, "with an estimated top": 3}, "layers": 7}, "how_steps_are_given": "Each functional's list is the reaction energy and the barrier (electronic, in eV), and log10 of the rate constant per second at 200, 300 and 400 °C. All are for the bare face, and count from reactants that lie apart, so crowding changes them. A rate is the constant times each reactant's coverage, and a landing's is for one site at its dose's pressure. The bonds and the prefactor are rev-vdW-DF2's, and the prefactor goes with the electronic barrier at 300 °C. The lists of fastest steps rank only scissions, chosen transfers and desorption, and not additions or most other reverse steps, which may be faster.", "cycle": {"simulation": "rev-vdW-DF2's at 75 °C", "outcome": "self-limited growth", "its last cycle's balance for each Ni atom, to two figures, without traces but with side reactions, which an endless supply of gas can make huge": "Ni(EtCp)2(g) + 2.8e+07 chd(g) → Ni(s) + 2 EtCpH(g) + 230 cyclo[CH2CH2CH2CH2CHCH](g) + 2.8e+07 C6H6(g) + 2.8e+07 H2(g)", "route": "One closed route along that cycle's net flows, for one unit of Ni. Others run beside it, so its net reaction needn't be the balance.", "net": {"reaction": "Ni(EtCp)2(g) + 5 chd(g) → Ni(s) + 2 EtCpH(g) + 5 C6H6(g) + 4 H2(g)", "electronic energy, and free energy at 200, 300 and 400 °C with each gas at 1 bar, in eV": {"rev-vdW-DF2": [-1.85, -5.51, -6.1, -6.7], "r²SCAN+rVV10": [-1.22, -4.88, -5.46, -6.06], "optB88-vdW": [-2.02, -5.68, -6.26, -6.86], "RPBE": [-2.42, -6.09, -6.67, -7.27]}, "agreement": "The functionals agree on the sign at 300 °C, where they differ by up to 1.21 eV, or 20% of its mean size.", "by_other_methods": {"about": "Enthalpy at 298 K, partly from measurement. The gases and the solid's free atoms are in each method, in Gaussians, with rev-vdW-DF2's vibrations. The atoms condense by their elements' measured enthalpies of sublimation (CRC Handbook, 2000), and a compound forms from its elements in rev-vdW-DF2. It has no spin–orbit coupling, whose lowering of a heavy atom would put deposition further downhill. No rate or simulation uses it. Against the tabulated enthalpies of 12 reductions of gaseous halides and oxides by H₂, the mean absolute error was 0.46 eV (20% of the mean size) in ωB97M-V, 0.55 (23%) in ωB97M(2) and 0.35 (15%) in CCSD(T). So ωB97M-V missed our pass mark (0.5 eV and 15%). On the 26 reactions by which the slabs' methods were checked, the mean absolute error was 0.72 eV (21% of the mean size) in ωB97M-V, 0.85 (25%) in ωB97M(2) and 0.32 (9.4%) in CCSD(T). On the 3 that burn ligands, the mean absolute error was 1.68 eV (2.7% of the mean size) in ωB97M-V, 1.68 (2.7%) in ωB97M(2) and 0.32 (2.1%) in CCSD(T) (on the 1 that gave a value). No scored case had Rh or Ir. The double hybrid ωB97M(2) can break down on Ni and Co complexes: it gives 4.0 eV for Ni(CO)4 → Ni + 4 CO, over twice CCSD(T)'s 1.9. No scored case had Co.", "enthalpy_at_25_°C_eV": {"ωB97M-V": -1.97, "ωB97M(2)": -1.06}}}, "doses": [{"dose": "Ni(EtCp)2", "sum": "Ni(EtCp)2(g) → Ni(s) + 2 cyclo[C(CHC)CHCHCHCH]* + 4 H2(g)", "steps": [{"step": "Ni(EtCp)2(g) → Ni(EtCp)2*", "rev-vdW-DF2": [-2.01, 0.0, 3.7, 3.7, 3.6], "r²SCAN+rVV10": [-1.93, 0.0, 3.7, 3.7, 3.6], "optB88-vdW": [-2.01, 0.0, 3.7, 3.7, 3.6], "RPBE": [0.13, 0.13, -4.0, -3.6, -3.4]}, {"step": "Ni(EtCp)2* → Ni(cyclo[C(CHCH3)CHCHCHCH])(EtCp)* + H*", "rev-vdW-DF2": [-1.76, 0.45, 9.6, 10.2, 10.7], "r²SCAN+rVV10": [-1.85, 0.47, 9.5, 10.1, 10.6], "optB88-vdW": [-1.5, 0.59, 8.2, 9.1, 9.7], "RPBE": [-0.08, 0.79, 6.1, 7.3, 8.2], "bonds_at_the_saddle": "C–H 1.46 Å", "log10_prefactor": 14.2}, {"step": "Ni(cyclo[C(CHCH3)CHCHCHCH])(EtCp)* → Ni(EtCp)* + cyclo[C(CHCH3)CHCHCHCH]*", "rev-vdW-DF2": [-0.31, 8.8, 9.6, 10.2], "r²SCAN+rVV10": [-0.16, 0.47, 7.8, 8.8, 9.5], "optB88-vdW": [-0.51, 0.21, 10.7, 11.1, 11.5], "RPBE": [-1.31, 0.09, 11.9, 12.1, 12.3], "bonds_at_the_saddle": "Ni–C 2.59 Å", "log10_prefactor": 13.0}, {"step": "Ni(EtCp)* → Ni* + (EtCp)*", "note": "Its top is the highest of several saddles.", "rev-vdW-DF2": [0.25, 0.63, 6.3, 7.3, 8.1], "r²SCAN+rVV10": [0.35, 0.67, 5.9, 6.9, 7.7], "optB88-vdW": [0.36, 0.71, 5.4, 6.6, 7.4], "RPBE": [0.85, 1.39, -1.8, 0.6, 2.4], "bonds_at_the_saddle": "Ni–C 2.78 Å", "log10_prefactor": 12.9}, {"step": "(EtCp)* → cyclo[C(CHCH3)CHCHCHCH]* + H*", "rev-vdW-DF2": [-0.3, 0.35, 10.4, 10.8, 11.1], "r²SCAN+rVV10": [-0.27, 0.36, 10.3, 10.7, 11.0], "optB88-vdW": [-0.25, 0.43, 9.5, 10.1, 10.5], "RPBE": [0.04, 0.65, 7.2, 8.2, 8.8], "bonds_at_the_saddle": "C–H 1.45 Å", "log10_prefactor": 13.9}, {"step": "cyclo[C(CHCH3)CHCHCHCH]* → cyclo[C(CHCH2)CHCHCHCH]* + H*", "times": "2", "rev-vdW-DF2": [-0.19, 0.54, 8.6, 9.3, 9.9], "r²SCAN+rVV10": [0.45, 9.5, 10.1, 10.6], "optB88-vdW": [-0.06, 0.68, 7.0, 8.1, 8.8], "RPBE": [0.11, 0.76, 6.2, 7.4, 8.2], "bonds_at_the_saddle": "C–H 1.42 Å", "log10_prefactor": 14.1}, {"step": "cyclo[C(CHCH2)CHCHCHCH]* → cyclo[C(CHCH)CHCHCHCH]* + H*", "times": "2", "rev-vdW-DF2": [-0.01, 0.61, 7.6, 8.6, 9.3], "r²SCAN+rVV10": [-0.03, 0.65, 7.2, 8.2, 8.9], "optB88-vdW": [0.05, 0.68, 6.9, 8.0, 8.7], "RPBE": [0.09, 0.71, 6.6, 7.7, 8.5], "bonds_at_the_saddle": "C–H 1.73 Å", "log10_prefactor": 14.0}, {"step": "cyclo[C(CHCH)CHCHCHCH]* → cyclo[C(CHC)CHCHCHCH]* + H*", "times": "2", "rev-vdW-DF2": [-0.04, 0.58, 8.1, 9.0, 9.6], "r²SCAN+rVV10": [0.05, 0.62, 7.6, 8.6, 9.3], "optB88-vdW": [-0.01, 0.61, 7.7, 8.7, 9.4], "RPBE": [0.02, 0.64, 7.4, 8.4, 9.2], "bonds_at_the_saddle": "C–H 1.77 Å", "log10_prefactor": 14.1}, {"step": "2 H* → H2*, with no saddle by assumption", "times": "4", "note": "Many starts of H2* fell apart as they relaxed on the learned potential PET-MAD, so the simulation lets it split and rejoin with no saddle, beside any path that has one. DFT didn't test that.", "reaction_energy_eV": {"rev-vdW-DF2": 0.82, "r²SCAN+rVV10": 0.85, "optB88-vdW": 0.79, "RPBE": 0.76}}, {"step": "H2* → H2(g)", "times": "4", "rev-vdW-DF2": [0.26, 0.26, 11.8, 12.2, 12.4], "r²SCAN+rVV10": [0.35, 0.35, 10.9, 11.4, 11.7], "optB88-vdW": [0.2, 0.2, 12.5, 12.7, 12.9], "RPBE": [0.0, 0.0, 13.0, 13.1, 13.1], "log10_prefactor": 14.4}, {"step": "Ni* → Ni(s)", "reaction_energy_eV": {"rev-vdW-DF2": -1.17, "r²SCAN+rVV10": -1.26, "optB88-vdW": -1.11, "RPBE": -1.05}}]}, {"dose": "chd", "sum": "5 chd(g) + 2 cyclo[C(CHC)CHCHCHCH]* → 2 EtCpH(g) + 5 C6H6(g)", "steps": [{"step": "chd(g) → chd*", "times": "5", "rev-vdW-DF2": [-1.8, 0.0, 5.0, 4.9, 4.9], "r²SCAN+rVV10": [-1.96, 0.0, 5.0, 4.9, 4.9], "optB88-vdW": [-1.71, 0.0, 5.0, 4.9, 4.9], "RPBE": [-0.13, 0.0, 1.4, 1.3, 1.2]}, {"step": "chd* → cyclo[CH2CHCHCHCHCH]* + H*", "times": "5", "rev-vdW-DF2": [-0.55, 0.15, 12.5, 12.6, 12.6], "r²SCAN+rVV10": [-0.64, 0.11, 12.8, 12.9, 12.9], "optB88-vdW": [-0.47, 0.26, 11.3, 11.6, 11.8], "RPBE": [-0.35, 0.3, 10.8, 11.2, 11.5], "bonds_at_the_saddle": "C–H 1.38 Å", "log10_prefactor": 13.8}, {"step": "cyclo[CH2CHCHCHCHCH]* → C6H6* + H*", "times": "5", "rev-vdW-DF2": [-0.71, 0.34, 10.5, 11.0, 11.3], "r²SCAN+rVV10": [-0.61, 0.44, 9.4, 10.1, 10.5], "optB88-vdW": [-0.66, 0.44, 9.5, 10.1, 10.6], "RPBE": [-0.56, 0.48, 9.0, 9.7, 10.3], "bonds_at_the_saddle": "C–H 1.47 Å", "log10_prefactor": 14.0}, {"step": "cyclo[C(CHC)CHCHCHCH]* + H* → cyclo[C(CHCH)CHCHCHCH]*", "times": "2", "rev-vdW-DF2": [0.04, 0.62, 6.9, 8.1, 8.9], "r²SCAN+rVV10": [-0.05, 0.57, 7.3, 8.4, 9.2], "optB88-vdW": [0.01, 0.62, 6.8, 8.0, 8.8], "RPBE": [-0.02, 0.62, 6.8, 8.0, 8.8], "bonds_at_the_saddle": "C–H 1.77 Å", "log10_prefactor": 13.5}, {"step": "cyclo[C(CHCH)CHCHCHCH]* + H* → cyclo[C(CHCH2)CHCHCHCH]*", "times": "2", "rev-vdW-DF2": [0.01, 0.62, 6.6, 7.9, 8.7], "r²SCAN+rVV10": [0.03, 0.68, 6.0, 7.4, 8.3], "optB88-vdW": [-0.05, 0.63, 6.6, 7.8, 8.6], "RPBE": [-0.09, 0.62, 6.6, 7.8, 8.7], "bonds_at_the_saddle": "C–H 1.73 Å", "log10_prefactor": 13.3}, {"step": "cyclo[C(CHCH2)CHCHCHCH]* + H* → cyclo[C(CHCH3)CHCHCHCH]*", "times": "2", "rev-vdW-DF2": [0.19, 0.73, 5.4, 6.8, 7.8], "r²SCAN+rVV10": [0.83, 4.4, 5.9, 7.1], "optB88-vdW": [0.06, 0.75, 5.2, 6.6, 7.7], "RPBE": [-0.11, 0.65, 6.2, 7.5, 8.4], "bonds_at_the_saddle": "C–H 1.42 Å", "log10_prefactor": 13.2}, {"step": "cyclo[C(CHCH3)CHCHCHCH]* + H* → (EtCp)*", "times": "2", "rev-vdW-DF2": [0.3, 0.65, 6.4, 7.6, 8.4], "r²SCAN+rVV10": [0.27, 0.63, 6.6, 7.7, 8.6], "optB88-vdW": [0.25, 0.69, 5.9, 7.2, 8.1], "RPBE": [-0.04, 0.61, 6.7, 7.9, 8.7], "bonds_at_the_saddle": "C–H 1.45 Å", "log10_prefactor": 13.3}, {"step": "(EtCp)* + H* → EtCpH*", "times": "2", "rev-vdW-DF2": [0.65, 0.92, 3.5, 5.2, 6.4], "r²SCAN+rVV10": [0.65, 0.92, 3.5, 5.2, 6.4], "optB88-vdW": [0.57, 0.95, 3.2, 4.9, 6.2], "RPBE": [0.64, 1.01, 2.6, 4.5, 5.7], "bonds_at_the_saddle": "C–H 1.42 Å", "log10_prefactor": 13.3}, {"step": "EtCpH* → EtCpH(g)", "times": "2", "rev-vdW-DF2": [1.79, 1.79, -0.6, 2.7, 4.9], "r²SCAN+rVV10": [1.96, 1.96, -2.4, 1.2, 3.7], "optB88-vdW": [1.73, 1.73, 0.0, 3.2, 5.4], "RPBE": [-0.06, 0.0, 13.0, 13.1, 13.1], "log10_prefactor": 18.4}, {"step": "C6H6* → C6H6(g)", "times": "5", "rev-vdW-DF2": [1.79, 1.79, -2.1, 1.2, 3.5], "r²SCAN+rVV10": [1.88, 1.88, -3.1, 0.4, 2.8], "optB88-vdW": [1.63, 1.63, -0.4, 2.6, 4.7], "RPBE": [0.01, 0.01, 13.0, 13.1, 13.1], "log10_prefactor": 16.9}]}]}, "competing_reactions": {"fastest_steps_of_each_reactant_and_ligand": {"Ni(EtCp)2*": [{"step": "Ni(EtCp)2* → Ni(cyclo[C(CHCH3)CHCHCHCH])(EtCp)* + H*", "values": "as above"}, {"step": "Ni(EtCp)2* + H* → Ni(EtCp)* + EtCpH*", "note": "Its top isn't a converged saddle, but is held where a learned potential's was.", "rev-vdW-DF2": [-1.13, 9.0, 9.7, 10.2], "r²SCAN+rVV10": [-1.09, 0.27, 10.2, 10.7, 11.0], "optB88-vdW": [-1.18, 0.39, 8.9, 9.6, 10.1], "RPBE": [-0.79, 0.63, 6.4, 7.5, 8.3], "log10_prefactor": 13.1}, {"step": "Ni(EtCp)2* → Ni(EtCp)* + (EtCp)*", "note": "Its top isn't a converged saddle, but is held where a learned potential's was.", "rev-vdW-DF2": [-1.78, 0.51, 7.3, 8.1, 8.7], "r²SCAN+rVV10": [-1.74, 0.47, 7.8, 8.5, 9.0], "optB88-vdW": [-1.75, 0.6, 6.3, 7.3, 8.0], "RPBE": [-1.42, 1.02, 1.9, 3.7, 4.9], "log10_prefactor": 12.6}, {"step": "Ni(EtCp)2* → Ni(EtCp)2(g)", "rev-vdW-DF2": [2.01, 2.01, -2.1, 1.6, 4.1], "r²SCAN+rVV10": [1.93, 1.93, -1.3, 2.2, 4.7], "optB88-vdW": [2.01, 2.01, -2.2, 1.5, 4.1], "RPBE": [-0.13, 0.0, 13.0, 13.1, 13.1], "log10_prefactor": 19.2}], "chd*": [{"step": "chd* → cyclo[CH2CHCHCHCHCH]* + H*", "values": "as above"}, {"step": "chd* → chd(g)", "rev-vdW-DF2": [1.8, 1.8, -1.3, 2.0, 4.3], "r²SCAN+rVV10": [1.96, 1.96, -3.0, 0.6, 3.1], "optB88-vdW": [1.71, 1.71, -0.4, 2.7, 4.9], "RPBE": [0.13, 0.13, 13.0, 13.1, 13.1], "log10_prefactor": 17.8}], "(EtCp)*": [{"step": "(EtCp)* → cyclo[C(CHCH3)CHCHCHCH]* + H*", "values": "as above"}]}, "the_precursor_alone": {"about": "One dose and purge of the precursor on the clean face at 400 °C, in rev-vdW-DF2's simulation.", "gases_given_off_less_taken_up_per_nm2": {"H2(g)": 8.6, "Ni(EtCp)2(g)": -1.8}, "left_on_each_nm2": {"CCHCHCHC*": 4.9, "CCHCCHC*": 0.082}, "one_of_its_routes": "Ni(EtCp)2(g) → Ni(s) + 14/5 CCHCHCHC* + 24/5 H2(g)", "steps": [{"step": "Ni(EtCp)2(g) → Ni(EtCp)2*", "values": "as above"}, {"step": "Ni(EtCp)2* → Ni(cyclo[C(CHCH3)CHCHCHCH])(EtCp)* + H*", "values": "as above"}, {"step": "Ni(cyclo[C(CHCH3)CHCHCHCH])(EtCp)* → Ni(EtCp)* + cyclo[C(CHCH3)CHCHCHCH]*", "values": "as above"}, {"step": "Ni(EtCp)* → Ni* + (EtCp)*", "values": "as above"}, {"step": "(EtCp)* → cyclo[C(CHCH3)CHCHCHCH]* + H*", "values": "as above"}, {"step": "cyclo[C(CHCH3)CHCHCHCH]* → cyclo[C(CHCH2)CHCHCHCH]* + H*", "times": "2", "values": "as above"}, {"step": "cyclo[C(CHCH2)CHCHCHCH]* → cyclo[C(CHCH)CHCHCHCH]* + H*", "times": "2", "values": "as above"}, {"step": "cyclo[C(CHCH)CHCHCHCH]* → cyclo[C(CHC)CHCHCHCH]* + H*", "times": "2", "values": "as above"}, {"step": "cyclo[C(CHC)CHCHCHCH]* → CHCHCHCHCCHC*", "times": "2", "rev-vdW-DF2": [0.61, 0.86, 4.5, 6.0, 7.1], "r²SCAN+rVV10": [0.55, 0.95, 3.5, 5.2, 6.4], "optB88-vdW": [0.67, 0.94, 3.7, 5.4, 6.5], "RPBE": [0.71, 0.96, 3.5, 5.2, 6.4], "bonds_at_the_saddle": "C–C 2.02 Å", "log10_prefactor": 13.6}, {"step": "CHCHCHCHCCHC* → CCHCHCHCCHC* + H*", "times": "2", "rev-vdW-DF2": [-0.1, 0.5, 8.9, 9.7, 10.3], "r²SCAN+rVV10": [-0.09, 0.49, 8.9, 9.7, 10.3], "optB88-vdW": [-0.1, 0.52, 8.6, 9.5, 10.1], "RPBE": [-0.09, 0.53, 8.5, 9.4, 10.0], "bonds_at_the_saddle": "C–H 1.70 Å", "log10_prefactor": 14.1}, {"step": "CCHCHCHCCHC* → CCHCHCHC* + CHC*", "times": "2", "rev-vdW-DF2": [-0.25, 0.89, 4.8, 6.4, 7.5], "r²SCAN+rVV10": [-0.1, 1.02, 3.4, 5.2, 6.5], "optB88-vdW": [-0.3, 0.86, 5.1, 6.7, 7.7], "RPBE": [-0.55, 0.64, 7.4, 8.5, 9.3], "bonds_at_the_saddle": "C–C 1.98 Å", "log10_prefactor": 14.2}, {"step": "CHC* → CH* + C*", "times": "2/5", "rev-vdW-DF2": [0.44, 1.3, -0.6, 1.7, 3.4], "r²SCAN+rVV10": [0.66, 1.51, -2.8, -0.1, 1.8], "optB88-vdW": [0.42, 1.31, -0.7, 1.6, 3.3], "RPBE": [0.5, 1.35, -1.1, 1.3, 3.1], "bonds_at_the_saddle": "C–C 1.96 Å", "log10_prefactor": 13.2}, {"step": "CH* → C* + H*", "times": "2/5", "rev-vdW-DF2": [0.43, 1.3, 0.7, 3.0, 4.5], "r²SCAN+rVV10": [0.42, 1.27, 1.0, 3.2, 4.7], "optB88-vdW": [0.48, 1.36, 0.1, 2.5, 4.1], "RPBE": [0.58, 1.43, -0.7, 1.8, 3.5], "bonds_at_the_saddle": "C–H 1.73 Å", "log10_prefactor": 14.4}, {"step": "CHC* + C* → CCHC*", "times": "4/5", "rev-vdW-DF2": [-0.23, 1.04, 2.1, 4.0, 5.4], "r²SCAN+rVV10": [-0.21, 0.98, 2.7, 4.5, 5.8], "optB88-vdW": [-0.25, 1.03, 2.1, 4.1, 5.4], "RPBE": [-0.34, 0.99, 2.5, 4.4, 5.7], "bonds_at_the_saddle": "C–C 2.03 Å", "log10_prefactor": 13.1}, {"step": "CCHC* + CHC* → CCHCCHC*", "times": "4/5", "rev-vdW-DF2": [-0.48, 0.99, 2.5, 4.4, 5.7], "r²SCAN+rVV10": [-0.52, 1.02, 2.3, 4.2, 5.5], "optB88-vdW": [-0.52, 0.96, 2.9, 4.7, 6.0], "RPBE": [-0.51, 1.02, 2.2, 4.1, 5.5], "bonds_at_the_saddle": "C–C 2.15 Å", "log10_prefactor": 13.1}, {"step": "CCHCCHC* + H* → CCHCHCHC*", "times": "4/5", "rev-vdW-DF2": [-0.67, 0.56, 7.3, 8.4, 9.1], "r²SCAN+rVV10": [-0.57, 0.55, 7.4, 8.4, 9.2], "optB88-vdW": [-0.84, 0.58, 7.1, 8.2, 8.9], "RPBE": [-1.11, 0.56, 7.3, 8.3, 9.1], "bonds_at_the_saddle": "C–H 1.69 Å", "log10_prefactor": 13.3}, {"step": "2 H* → H2*, with no saddle by assumption", "times": "24/5", "values": "as above"}, {"step": "H2* → H2(g)", "times": "24/5", "values": "as above"}, {"step": "Ni* → Ni(s)", "values": "as above"}]}, "by_thermodynamics": {"about": "Each reactant's most favourable overall reaction by itself or with the film, whatever its rate, among the calculated solids and this network's gases, by rev-vdW-DF2's free energy at 300 °C.", "Ni(EtCp)2": {"reaction": "Ni(EtCp)2(g) → Ni(s) + 19/2 C(s) + 9/2 CH4(g)", "electronic energy, and free energy at 200, 300 and 400 °C with each gas at 1 bar, in eV": {"rev-vdW-DF2": [-5.77, -7.82, -8.19, -8.54], "r²SCAN+rVV10": [-5.61, -7.66, -8.03, -8.39], "optB88-vdW": [-5.9, -7.95, -8.33, -8.68], "RPBE": [-4.84, -6.89, -7.26, -7.62]}, "agreement": "The functionals agree on the sign at 300 °C, where they differ by up to 1.07 eV, or 13% of its mean size."}, "chd": {"reaction": "chd(g) → 4 C(s) + 2 CH4(g)", "electronic energy, and free energy at 200, 300 and 400 °C with each gas at 1 bar, in eV": {"rev-vdW-DF2": [-2.61, -3.19, -3.29, -3.38], "r²SCAN+rVV10": [-2.76, -3.33, -3.44, -3.53], "optB88-vdW": [-2.65, -3.22, -3.32, -3.42], "RPBE": [-2.14, -2.71, -2.81, -2.91]}, "agreement": "The functionals agree on the sign at 300 °C, where they differ by up to 0.63 eV, or 20% of its mean size."}}, "decomposition_in_the_gas": {"method": "Single points in Gaussian bases in our DFT code, on PBE0-D3(BJ) structures, for the single steps that a search with the learned potential OrbMol-v2 found likeliest. Saddles have transition-state theory's rates, and bonds that break without one a ceiling, from rejoining at every collision. The rates are for 10 Pa of the vapour in 100 Pa of N2, and are forward ones alone, so less is lost where the products rejoin. Surfaces, chains and routes of several steps aren't counted, and can be far faster. Against 5 measured rates of silanes' and aluminium alkyls' eliminations at high pressure, the rates were off by a mean factor of 18.1 in ωB97M-V, 19.8 in PBE0-D3(BJ) and 86.0 in r²SCAN-D4. As free-energy barriers, in ωB97M-V, 8 differences between them of over 0.2 eV (0.68 on average) were 29% off, and 100% had the right sign. So ωB97M-V missed our pass mark (tenfold, with differences under 50% off and 85% right in sign). No transition metal's rate was checked, nor the slowing at low pressure. These rates aren't in the simulation.", "Ni(EtCp)2": {"fastest_at_400_°C": "Ni(EtCp)2 → NiH(EtCp) + cyclo[C(CHCH3)CHCHCHCH]", "log10 of a ceiling on the calculated channels' forward rate per second at 200, 300 and 400 °C": {"ωB97M-V": [-12.8, -8.1, -4.6], "PBE0-D3(BJ)": [-11.4, -7.0, -3.7], "r²SCAN-D4": [-8.5, -4.0, -0.8], "ωB97M(2)": [-11.2, -6.0, -2.4]}}, "chd": {"fastest_at_400_°C": "chd → cyclo[CH2CHCHCHCHCH] + H", "doubts": ["A molecule with a ring or a multiple bond often falls apart fastest by a shift of hydrogen, a retro-ene step or its ring's opening, which the total lacks."], "log10 of a ceiling on the calculated channels' forward rate per second at 200, 300 and 400 °C": {"ωB97M-V": [-17.9, -11.9, -7.6], "PBE0-D3(BJ)": [-15.8, -10.2, -6.2], "r²SCAN-D4": [-14.8, -9.3, -5.4], "ωB97M(2)": [-18.4, -12.3, -7.9], "CCSD(T)": [-18.5, -12.3, -8.0]}}}}, "simulated_growth": {"about": "Simulated every 25 °C. Growth is the metal's atoms a nm² in the last cycle, and counts from 0.15. It's unlimited, as in chemical vapour deposition, if it's over 30 or if a dose of the precursor by itself still deposits over a quarter as much after 200 to 1,900 s of it, on the shared steps, which lack any traps or routes that this cycle's add. That deposit may then still be changing, by tenfold or more. What one reactant deposits otherwise is named at about that share, and etching is a net loss of the metal. Such rates assume an endless supply of gas. Self-limited growth needn't be saturated, since the cycle may clear the residues that stop a reactant by itself. A window is where growth is self-limited, the metal's share of the deposit is within 9 at.% of the film's, the precursor doesn't go on depositing with its residues, and no foreign solid is named. One is named only if it's favoured at the end of every dose (in unlimited growth, of the precursor's), among the elements and the incomplete set of compounds, nearly all binary, that were calculated. The face also has to hold over one atom a nm² of each of its foreign elements, even if only in whole ligands, so a solid may be favoured within a window too. Of several, the one that gains most for each of its atoms is named, though another may be more stable. All four functionals put every checked deposition from a halide, a carbonyl or RuO4 too far uphill, by about half of its enthalpy's mean size, so a lack of growth, or etching, may be false even where they agree.", "doubt": "The precursor's carbon has no sink in the model's main runs, so any that stays shuts the face, and limits the growth by assumption. A lack of deposition by the precursor alone, or a window's upper end, is therefore no sign that it's stable. In the other limit, if its carbon can also become graphite with no barrier, which may be too easy, the precursor alone first goes on depositing at 350 °C in rev-vdW-DF2. Only bare C atoms and chains become graphite, so any other fragments can jam the face, and delay that by over 100 K. Whether rev-vdW-DF2 has a window rests on which adsorbates are assumed to crowd each other.", "rev-vdW-DF2": {"outcomes": {"50 to 75 °C": "self-limited growth", "100 to 650 °C": "no growth of Ni, with solid C favoured"}, "°C": [100, 150, 200, 250, 300, 350, 400], "Ni in a cycle": [0, 0, 0, 0, 0, 0, 0], "Ni from the precursor alone, with no sink for its carbon": [0, 0, 0, 0, 0, 0, 0], "Ni from the precursor alone, if its residues can form solids, and its carbon graphite, with no barrier": [0, 0, 0, 0, 0, 2.5, 3.4], "where_the_layer_swings_from_cycle_to_cycle_so_that_the_last_ones'_mean_is_given": "500 to 550 and 625 °C", "C left in broken ligands by its first dose": [21, 21, 20, 25, 25, 25, 25]}, "r²SCAN+rVV10": {"outcomes": {"50 to 75 °C": "self-limited growth", "100 °C": "self-limited growth, with solid C favoured", "125 to 650 °C": "no growth of Ni, with solid C favoured"}, "°C": [100, 150, 200, 250, 300, 350, 400], "Ni in a cycle": [0.16, 0, 0, 0, 0, 0, 0], "Ni from the precursor alone, with no sink for its carbon": [0, 0, 0, 0, 0, 0, 0], "Ni from the precursor alone, if its residues can form solids, and its carbon graphite, with no barrier": [0, 0, 0, 0, 0, 2.5, 4.6], "C left in broken ligands by its first dose": [21, 21, 21, 25, 25, 25, 24]}, "optB88-vdW": {"outcomes": {"50 to 75 °C": "self-limited growth", "100 to 650 °C": "no growth of Ni, with solid C favoured"}, "°C": [100, 150, 200, 250, 300, 350, 400], "Ni in a cycle": [0, 0, 0, 0, 0, 0, 0], "Ni from the precursor alone, with no sink for its carbon": [0, 0, 0, 0, 0, 0, 0], "Ni from the precursor alone, if its residues can form solids, and its carbon graphite, with no barrier": [0, 0, 0, 0, 0, 2.5, 2.8], "still_changing_in_the_last_cycle": "75 °C", "where_the_layer_swings_from_cycle_to_cycle_so_that_the_last_ones'_mean_is_given": "525 to 575 and 650 °C", "C left in broken ligands by its first dose": [21, 20, 19, 25, 25, 25, 25]}, "RPBE": {"outcomes": {"50 to 650 °C": "no growth of Ni"}, "°C": [100, 150, 200, 250, 300, 350, 400], "Ni in a cycle": [0, 0, 0, 0, 0, 0, 0], "Ni from the precursor alone, with no sink for its carbon": [0, 0, 0, 0, 0, 0, 0], "Ni from the precursor alone, if its residues can form solids, and its carbon graphite, with no barrier": [0, 0, 0, 0, 0, 0, 0], "C left in broken ligands by its first dose": [0, 0, 0, 0, 0, 0, 0], "at_400_°C_where_the_cycles_give_no_growth": {"left_on_each_nm2": {}, "most_limiting_step": "Ni(EtCp)2* → Ni(cyclo[C(CHCH3)CHCHCHCH])(EtCp)* + H*, in the dose and purge of Ni(EtCp)2. Its barrier on the bare face is 0.79 eV. Made ten times faster both ways, it raises the growth a few cycles later from 1.4e-07 to 1.5e-06, the most of 17 tried that pile up no residue. Over the last 20 of 200 more cycles the mean growth is 1.5e-06 with that haste, and 1.4e-07 without."}}, "rev-vdW-DF2, if every adsorbate crowds every other": {"50 to 100 °C": "self-limited growth, with solid C favoured", "125 to 650 °C": "no growth of Ni, with solid C favoured"}}, "one_simulated_cycle": {"about": "Cycle 100 of rev-vdW-DF2's simulation at 75 °C, on each nm². Only the largest amounts are given.", "doses": [{"dose": "Ni(EtCp)2", "gases_given_off_less_taken_up": {"H2(g)": 2.5, "Ni(EtCp)2(g)": -0.56, "C6H6(g)": 0.55}, "left_after_its_purge": {"cyclo[C(CHC)CHCHCHCH]*": 2.7, "H*": 1.0}}, {"dose": "chd", "gases_given_off_less_taken_up": {"chd(g)": -16000000, "C6H6(g)": 16000000, "H2(g)": 16000000, "cyclo[CH2CH2CH2CH2CHCH](g)": 130, "EtCpH(g)": 1.1}, "left_after_its_purge": {"cyclo[C(CHC)CHCHCHCH]*": 1.6, "H*": 1.4, "C6H6*": 0.55}}], "atoms_still_piling_up_in_each_cycle": {"C": 0.007}}, "simulated_window_up_to_400_°C": {"rev-vdW-DF2": "50 to 75 °C", "r²SCAN+rVV10": "50 to 75 °C", "optB88-vdW": "50 to 75 °C", "RPBE": "none", "agreement": "The functionals disagree on whether there is one.", "rev-vdW-DF2, if every adsorbate crowds every other": "none", "what the precursor's own deposition leaves of each window if its carbon can also become graphite with no barrier": {"rev-vdW-DF2": "50 to 75 °C", "r²SCAN+rVV10": "50 to 75 °C", "optB88-vdW": "50 to 75 °C"}, "caveat": "Within rev-vdW-DF2's window, a long dose of the precursor by itself favours solid C. It might go on decomposing on that solid, which the model can't show, so a real window may end far lower.", "solids_within_a_cycle": "At 75 °C rev-vdW-DF2 favours solid C after Ni(EtCp)2, by 0.88 eV an atom. The model keeps such atoms on top, for another dose to remove, so a real film may be less pure, or that solid.", "self-limited growth, without the window's other conditions": {"rev-vdW-DF2": "50 to 75 °C", "r²SCAN+rVV10": "50 to 100 °C", "optB88-vdW": "50 to 75 °C", "RPBE": "none"}}}